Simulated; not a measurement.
{"property": "adsorption energy", "adsorbate": "CF3COOH", "adsorbate_name": "trifluoroacetic acid", "adsorbate_formula": "C2HF3O2", "surface": "Ru(0001), with a full layer of H in fcc hollows", "series": ["Adsorption of the carboxylic acids, RCOOH, on Ru(0001), with a full layer of H in fcc hollows, changing the group R", "Adsorption of CF3COOH on Ru(0001), changing how the surface is ended"], "definition": "The energy of the slab with one adsorbate, less those of the relaxed clean slab and the free adsorbate, so that a negative one means binding. It has no zero-point, thermal or spin–orbit term.", "method": "Plane-wave PAW DFT, with a dipole correction and Gaussian smearing of 0.2 eV, extrapolated to none. r²SCAN+rVV10 relaxed the slabs at a cutoff of 570 eV with a shifted 2×2 mesh, and their energies are single points with a shifted 3×3 mesh. rev-vdW-DF2 and vdW-DF2 each relaxed the lowest structure and its references again, with no search of its own (so a looser form may be lower in it) and with the slab scaled to its own lattice, at 510 eV (570 for vdW-DF2). The free adsorbate is in a box, at Γ with 0.01 eV of smearing. The DFT code's cutoffs are the middle of a smooth edge, and its single points have its search for lower electronic states. The slab's runs have no spin.", "slab": "The slab was cut from the bulk crystal, with 4 atomic layers. The lowest 2 are held at the bulk's places. Its cell has 64 Ru and 16 H, and one adsorbate on one side, which is 0.99 per nm².", "search": "The learned potential PET-MAD with D3 and another learned potential proposed poses from 240 starts and 48 further moves. DFT took a few steps in 10 trials, and went on to relax 5. The search was for the whole molecule, and didn't look for its reactions, whose products may lie much lower. Starts were put in contact, so a barrier may lie between the gas and a structure here.", "known_errors": "This sort of face wasn't checked against measurements. On others r²SCAN+rVV10 mostly bound small adsorbates too strongly, with mean errors of 23% for atoms, radicals and CO on bare metals, 31% for other molecules there and 41% on bare conducting compounds. Against the RPA on its own structures, on Cu, Ru, Mo and TiN, r²SCAN+rVV10 bound molecules more strongly by 0.42 eV on average (44%, in 38 cases), and atoms and radicals by 0.45 eV (12%, in 17). rev-vdW-DF2 did so by 21% and 13%. In 70 random cases, two searches that were at least as thorough as this one differed by over 0.05 eV in five (by up to 1.2 eV, or about 50%), and in a sixth only one of them found a minimum with the molecule whole. So a lower structure is missed in a few per cent or more. In 25 cases, 1.3 to 2 times the area moved the energy by 0.02 eV on average (1%), and 0.19 at most. On ten metallic faces two more held layers moved CO's and O's energies by 0.06 eV on average (2%), and by 0.13 at most.", "adsorption_energy_eV": {"r²SCAN+rVV10": -0.41, "rev-vdW-DF2": -0.3, "vdW-DF2": -0.32}, "agreement": "The 3 functionals agree on the sign. They span 0.11 eV, or 27% of r²SCAN+rVV10's value.", "lower_product_from_another_start": {"about": "So in r²SCAN+rVV10 the whole adsorbate is at best metastable. The barrier to this wasn't calculated and may be high, and other products may lie lower.", "binding": "It has become C2H2F3O2 (with H from the slab, bonded to the surface's Ru). Within the slab 3 Ru–H bonds opened.", "energy_from_the_same_zero_eV": {"r²SCAN+rVV10": -0.58, "rev-vdW-DF2": -0.36, "vdW-DF2": -0.33}}, "in_r²SCAN+rVV10": {"geometry": {"about": "A bond here is a distance within 0.4 Å of the sum of two covalent radii, or 0.3 Å with H.", "binding": "No atom of it is within bonding distance of the surface, and it has no ordinary hydrogen bond.", "pair_that_comes_nearest_to_a_bond_ang": {"adsorbate O to surface Ru": 3.45}, "height_of_its_lowest_O_over_the_outermost_Ru_ang": 3.44, "its_most_changed_bonds_free_and_adsorbed_ang": {"C–F": [[1.326, 1.33], [1.34, 1.337], [1.34, 1.341]], "C–O": [[1.194, 1.197], [1.335, 1.332]], "O–H": [[0.969, 0.971]]}, "largest_move_in_the_slab_but_for_H_ang": {"Ru": 0.01}, "shortest_distance_to_its_periodic_images_ang": 6.62}, "parts_of_the_energy_eV": {"straining_the_slab": 0.0, "straining_the_adsorbate": 0.01, "joining_the_two_in_those_shapes": -0.42}, "rVV10's_term_within_the_whole_eV": -0.3, "bader_charges_e": {"net_on_the_adsorbate's_atoms": -0.04}, "dipole_of_the_free_adsorbate_debye": 2.21, "work_function_clean_and_covered_eV": [5.08, 5.16], "d_band_centre_of_the_clean_site_from_the_fermi_level_eV": {"Ru": -1.82}, "structure": {"about": "In Å, from the slab's nearest atom, with z along the outward normal.", "cell_ang": [[10.788, 0.0, 0.0], [-5.394, 9.343, 0.0], [0.0, 0.0, 28.0]], "adsorbate": ["O -1.05 0.87 2.64", "C 0.18 1.38 2.67", "O 1.20 0.80 2.42", "C 0.14 2.86 3.12", "F -0.90 3.51 2.58", "F 0.02 2.91 4.45", "F 1.26 3.48 2.76", "H -0.98 -0.06 2.35"], "nearest_atoms_of_the_slab": ["H 0.00 0.00 0.00", "H -1.33 2.35 0.01", "H 1.36 2.37 0.01", "H -2.69 0.01 0.01", "H 2.72 0.01 0.01", "H 0.01 4.68 0.01", "H -1.34 -2.32 0.02", "H 2.71 4.69 0.02", "H -2.69 4.68 0.02", "Ru 1.36 0.79 -1.02", "Ru -1.34 0.79 -1.02", "Ru 0.01 3.13 -1.02", "Ru 0.01 -1.54 -1.02"]}}, "as_the_other_functionals_relaxed_it": {"rev-vdW-DF2": {"lattice_longer_by_percent": 0.5, "distance_from_its_O_to_Ru_ang": 3.6}, "vdW-DF2": {"lattice_longer_by_percent": 3.6, "distance_from_its_O_to_Ru_ang": 3.67}}, "orbital_levels_from_the_vacuum_eV": {"about": "An empty level within 1.2 eV of the vacuum is left out.", "r²SCAN+rVV10": {"free_adsorbate": {"highest_filled": -7.88, "lowest_empty": -2.14}}}, "runs_below": "They are those on the slab with its adsorbate, and any that ran out of memory. The references' had like inputs, and are left out with their warnings. The first steps were stopped after six on purpose, which the DFT code can call a failure.", "run_times": ["relaxations with a learned potential, and not DFT (88 atoms): 28 s on one shared H100.", "search for poses with the learned potential PET-MAD-S 1.6.0 and D3 (88 atoms): 672 s on 16 vCPUs (Intel Xeon).", "r²SCAN+rVV10 first steps from several poses in the DFT code, 3 runs (88 atoms): 441 to 902 s each on 8 vCPUs (AMD EPYC).", "r²SCAN+rVV10 relaxation, 5 runs (88 atoms): 75 to 1,587 s each on 8 vCPUs (AMD EPYC, Intel Xeon).", "r²SCAN+rVV10 single point, 3 runs (88 atoms): 1,055 to 1,346 s each on 8 vCPUs (Intel Xeon).", "rev-vdW-DF2 relaxation, 2 runs (88 atoms): 200 to 1,071 s each on 8 vCPUs (AMD EPYC, Intel Xeon).", "rev-vdW-DF2 single point, 2 runs (88 atoms): 166 to 252 s each on 8 vCPUs (Intel Xeon).", "vdW-DF2 relaxation, 2 runs (88 atoms): 309 to 1,700 s each on 8 vCPUs (Intel Xeon).", "vdW-DF2 single point, 2 runs (88 atoms): 114 to 226 s each on 8 vCPUs (AMD EPYC, Intel Xeon)."]}